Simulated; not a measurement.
{"formula": "RbCeHgTe3", "space_group": "Cmcm", "property": "magnetic ground state among collinear orders", "method": {"name": "r²SCAN+rVV10", "program": "dft", "known_error": "On compounds of Ce, Yb and the actinides in our tests, it told rightly whether a magnet has a net moment or is an antiferromagnet in 29 of 41, and gave moments to 30 of 43 that have no magnetic order. Its competing phases and elements may have used any of our builds. Put on one zero, their energies agreed within 0.13 meV per atom in nine of ten, but about one magnetic run in fifty ended in another state."}, "notes": ["The moments are spins alone, and a site's is that within a sphere whose radius is about 0.4 of its atom's shortest bond.", "The values with spin–orbit coupling rest on a further run, with no atom moved and the spins started along c. All the others leave it out. A small change in Ce's spin doesn't show that the coupling matters little.", "r²SCAN leaves the 4f electron of trivalent Ce at the Fermi level, which can make an insulator a metal. A partly filled 4f shell has several states in r²SCAN, and a calculation can end in one that is up to 0.1 eV per atom above the lowest.", "Beside the open 4f shell of trivalent Ce, Eu or Yb, the gap in r²SCAN+rVV10 usually opens at the 4f levels, and was 4 to 8 times too narrow in our tests on five oxides.", "The moment on Ce is the spin alone, without the orbital moment, which opposes the spin and is usually larger."], "caution": "Some of these results are doubtful; see the notes after them.", "structure": {"cell": {"a": 4.592, "b": 15.905, "c": 11.989}, "sites": [["Rb", "4c", 0, 0.2479, 0.25], ["Ce", "4a", 0, 0, 0], ["Hg", "4c", 0, 0.5405, 0.25], ["Te", "4c", 0, 0.9271, 0.25], ["Te", "8f", 0, 0.3646, 0.5532]], "relaxed_in": "r²SCAN+rVV10", "starting_structure": "a calculated one from the Open Quantum Materials Database"}, "values": {"magnetic_order": "antiferromagnetic", "kind_of_order_is_decided_in_this_method": true, "net_moment_μB_per_formula_unit": 0.0, "site_moments_μB": {"Ce": [1.05, -1.05]}, "with_spin_orbit": {"sizes_of_spin_moments_μB": {"Ce": 1.05}}, "without_it_on_the_same_k_points": {"sizes_of_spin_moments_μB": {"Ce": 1.05}}, "list_of_orders": [{"order": "the ground state's order (spins opposed in all of the Ce–Ce pairs at 4.59 Å and all at 5.99 Å)", "energy_meV_per_magnetic_atom": -1.4}, {"order": "spins opposed in all of the Ce–Ce pairs at 4.59 Å and half at 5.99 Å", "energy_meV_per_magnetic_atom": -1.3}, {"order": "spins opposed in all of the Ce–Ce pairs at 4.59 Å and none at 5.99 Å", "energy_meV_per_magnetic_atom": -0.9}, {"order": "spins opposed in half of the Ce–Ce pairs at 4.59 Å and none at 5.99 Å", "energy_meV_per_magnetic_atom": -0.6}, {"order": "parallel spins", "energy_meV_per_magnetic_atom": 0}]}, "ground_state": {"method": "r²SCAN+rVV10", "program": "dft", "energy_above_hull_meV_per_atom": 0}, "notes_on_the_results": {"notes": ["By their coarse meshes of k-points, the list's energies can be several meV off.", "Spins are opposed in all of the Ce–Ce pairs at 4.59 Å and in all at 5.99 Å. The spins form alternating (112) layers, 3.6 Å apart.", "This is the lowest state found from 11 collinear starts. The list's distances and energies, per Ce, are from rougher runs with fewer k-points, on the structure relaxed from parallel spins. With the full k-points, and relaxed only where that promised a gain, this state lies 1.6 meV per Ce below parallel spins. Relaxing this order promised next to no gain, so its structure is the one to which the parallel start relaxed. The list leaves out further states, from −0.4 up."]}}